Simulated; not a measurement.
{"formula": "Mg6InGa3", "space_group": "P2_1/m", "property": "plasma frequency and Fermi velocity", "method": {"name": "r²SCAN", "program": "The DFT code and BoltzTraP2 26.3.1", "known_error": "In our tests on 28 metals, its plasma frequencies missed the measured ones by 13% in the median and were mostly too high, most of all in the magnets Fe and FeSn, at 1.7 and 2.6 times the measured."}, "notes": ["BoltzTraP2 interpolated the bands from 7770 irreducible k-points. The sums over the Fermi surface are at 300 K, without spin–orbit coupling. The plasma frequency is Drude's, unscreened. All electrons are taken to have one mean free path λ, which isn't calculated. Correlations that make electrons heavier are left out."], "structure": {"cell": {"a": 9.473, "b": 4.368, "c": 9.691, "beta": 92.03}, "sites": [["Mg", "2e", 0.0328, 0.25, 0.3965], ["Mg", "2e", 0.2303, 0.25, 0.9802], ["Mg", "2e", 0.3412, 0.25, 0.2943], ["Mg", "2e", 0.4451, 0.25, 0.5957], ["Mg", "2e", 0.6702, 0.25, 0.2171], ["Mg", "2e", 0.8739, 0.25, 0.8063], ["In", "2e", 0.5554, 0.25, 0.9004], ["Ga", "2e", 0.1568, 0.25, 0.6738], ["Ga", "2e", 0.7472, 0.25, 0.5178], ["Ga", "2e", 0.9548, 0.25, 0.0998]], "relaxed_in": "r²SCAN", "starting_structure": "a calculated one from the Alexandria database"}, "values": {"plasma_frequency_eV": 5.92, "rms_fermi_velocity_1e5_m_per_s": 8.72, "resistivity_times_mean_free_path_1e-16_ohm_m2": 13.0, "lowest_plasma_frequency_eV": 5.42, "highest_plasma_frequency_eV": 6.31, "resistivity_times_mean_free_path_along_best_axis_1e-16_ohm_m2": 11.8, "resistivity_times_mean_free_path_along_worst_axis_1e-16_ohm_m2": 15.1}, "ground_state": {"method": "r²SCAN", "program": "dft", "energy_above_hull_meV_per_atom": 47, "magnetic_order": "none"}, "notes_on_the_results": {"notes": ["The plasma frequency is 6.31 eV along b, 6.01 at 2° from a and 5.42 at 2° from the normal to the ab plane, with a root mean square of 5.92. On their own k-mesh, these sums have 0.35 states per eV and atom at the Fermi level.", "The resistivity times λ is 11.8 × 10⁻¹⁶ Ω m² along b, 12.6 along a and 15.1 normal to the ab plane, with a harmonic mean of 13.0."]}, "run_times": {"this_property": ["r²SCAN single point with band energies, 2 runs (20 atoms, 108 k-points): 44 s (bands at 59 k-points) and 4.9 min (bands at 143 k-points) on 4 vCPUs.", "r²SCAN single point with band energies, 10 runs (20 atoms, 108 k-points): from 21 s (bands at 375 k-points) to 1.7 min (bands at 1,072 k-points) on 16 vCPUs, summing to 10 min.", "r²SCAN single point with band energies, 4 runs (20 atoms, 108 k-points): from 4 s (bands at 320 k-points) to 6 s (bands at 1,554 k-points) on one H100 GPU, summing to 18 s.", "BoltzTraP2, band interpolation and Boltzmann transport, 5 runs (20 atoms): from 4 s (9 bands, 59 irreducible k-points) to 56 s (11 bands, 2,872 irreducible k-points) on 4 vCPUs (Intel Xeon), summing to 92 s.", "BoltzTraP2, band interpolation and Boltzmann transport (20 atoms, 11 bands, 7,770 irreducible k-points): 2.5 min on 32 vCPUs (AMD EPYC).", "Together these used 4.6 vCPU-hours and 18 s of an H100."]}}